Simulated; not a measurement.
{"material": "amorphous As₁₇Se₈₃", "nominal_atomic_percent": {"As": 17.0, "Se": 83.0}, "how_its_cells_were_made": "A learned potential (a NEP) cooled 6 melts of about 100 atoms (starting temperature 1200 K) at 0.7 K/ps, under 0.3 GPa, and another, PET-MAD, annealed them. VASP, in r²SCAN+rVV10 without spin, then relaxed each glass's atoms and volume at 0 K. The melts were cooled under a load, which was chosen to bring six trial glasses near their measured densities. So fast a quench leaves more disorder than a real glass has, and the composition may really crystallise or unmix.", "cell": "Number 4 of 5. One cell's values scatter about the glass's.", "atoms_in_the_cell": {"As": 18, "Se": 85}, "structure": {"method": "A learned potential's quench, last relaxed in r²SCAN+rVV10 by our DFT code.", "cubic_cell_side_angstrom": 14.577, "positions_angstrom": {"As": [[0.21, 11.66, 7.04], [10.11, 11.76, 8.83], [6.24, 8.35, 13.49], [11.68, 7.91, 9.28], [14.21, 4.67, 8.71], [4.74, 10.05, 4.07], [0.78, 13.92, 9.65], [8.55, 13.24, 5.55], [3.4, 2.34, 1.88], [13.26, 12.13, 3.39], [9.48, 2.45, 0.8], [2.64, 7.67, 2.37], [12.42, 8.96, 6.1], [4.12, 5.72, 14.1], [11.82, 8.85, 1.54], [5.4, 14.16, 8.28], [12.12, 13.43, 11.38], [8.51, 1.0, 8.03]], "Se": [[11.05, 3.94, 1.96], [9.84, 13.4, 10.59], [3.56, 10.17, 11.37], [9.21, 1.15, 2.83], [13.9, 8.27, 4.28], [6.77, 4.29, 4.05], [12.12, 7.84, 13.88], [7.15, 10.44, 4.22], [10.47, 10.73, 13.15], [8.62, 6.97, 2.79], [4.7, 12.51, 6.63], [3.34, 0.78, 8.62], [7.29, 8.71, 5.82], [3.43, 9.13, 8.12], [9.18, 3.35, 8.35], [9.4, 8.94, 1.77], [1.08, 9.42, 13.83], [5.05, 5.65, 10.17], [12.22, 12.39, 5.57], [9.17, 13.86, 14.45], [7.17, 10.43, 14.43], [3.08, 4.77, 10.99], [13.18, 2.16, 11.21], [12.11, 6.79, 7.17], [9.41, 3.93, 12.26], [12.68, 14.16, 2.25], [12.5, 4.47, 14.04], [8.04, 12.21, 7.7], [6.07, 12.8, 11.75], [8.52, 7.7, 12.84], [5.6, 9.0, 11.26], [5.48, 11.92, 13.92], [8.58, 5.96, 11.28], [13.58, 12.98, 0.41], [10.04, 0.42, 6.26], [1.73, 11.83, 8.91], [12.94, 2.97, 4.22], [1.18, 12.88, 11.78], [2.62, 5.48, 1.39], [1.92, 4.87, 7.98], [1.55, 0.19, 13.21], [3.97, 2.22, 4.25], [1.34, 13.44, 0.55], [14.18, 6.17, 10.61], [1.54, 6.51, 6.25], [0.42, 2.61, 9.81], [10.13, 11.64, 4.65], [14.16, 9.47, 7.69], [6.44, 1.17, 6.76], [0.89, 12.93, 3.93], [3.05, 9.16, 0.51], [4.47, 4.45, 4.69], [1.33, 2.03, 5.69], [9.14, 7.44, 5.01], [6.52, 3.55, 1.84], [2.1, 0.08, 6.67], [1.61, 11.05, 5.14], [6.37, 5.43, 0.41], [12.35, 7.04, 3.01], [9.35, 8.26, 8.74], [4.12, 11.6, 2.32], [6.81, 1.54, 13.43], [3.56, 7.61, 6.19], [13.65, 2.31, 6.47], [11.82, 5.98, 10.73], [12.52, 11.09, 12.07], [7.37, 4.58, 7.47], [7.92, 2.36, 11.45], [5.08, 13.65, 3.22], [10.49, 12.01, 0.56], [5.23, 0.35, 12.16], [4.59, 0.29, 1.28], [12.98, 13.52, 9.16], [1.03, 1.76, 1.97], [5.0, 8.02, 2.75], [9.76, 3.18, 3.95], [5.49, 3.84, 8.61], [13.84, 2.64, 13.43], [1.83, 8.63, 11.74], [9.06, 10.06, 10.2], [10.83, 0.92, 14.01], [5.29, 10.49, 7.8], [13.92, 6.42, 14.23], [0.28, 3.74, 3.12], [3.61, 3.64, 13.05]]}}, "density": {"method": "The volume that VASP's r²SCAN+rVV10 gave after the learned potential's quench.", "known_error": "It was about 4% under the measured density in 32 chalcogenide glasses and films.", "g_per_cm3": 4.32}, "thermal_conductivity": {"method": "Calculated by the harmonic theory of Allen and Feldman, in r²SCAN+rVV10 without spin, by our plane-wave PAW DFT code. That relaxed the cell's atoms again at its volume, to 0.003 eV/Å, and found its force constants by perturbation theory, at 300 eV and Γ. They were interpolated to 4×4×4 wavevectors, with the long-ranged forces of the Born charges. A mode's diffusivity sums its couplings to the others by the heat flux, and we gave that sum's delta function a Gaussian's standard deviation of 0.33 meV, which is four spacings of the lower half of the modes. The modes have Bose–Einstein statistics, and the structure is frozen at every temperature. Anharmonicity, the long free paths of sound waves, any electrons' heat and a film's interfaces are left out.", "known_error": "It usually reads low, and it failed its check on changes. For about 35 chalcogenide glasses and films at room temperature, it gave a median of about 0.75 of the measured value, and 0.6 to 1.15 for eight in ten. Most bulk selenides read about 0.7, as did Ge₂Sb₂Te₅, the best-measured film, while one laboratory's films and two Te-rich glasses mostly read high. It followed the changes among bulk Ge–Ga–Se glasses, but among like tellurides it did worse than assuming none. Other temperatures are unchecked, and many such glasses soften or crystallise below 600 K.", "at_300_k_w_per_m_k": 0.146, "along_x_y_and_z_at_300_k_w_per_m_k": [0.143, 0.147, 0.149], "by_temperature_w_per_m_k": {"100 K": 0.134, "150 K": 0.141, "200 K": 0.144, "250 K": 0.146, "300 K": 0.146, "400 K": 0.147, "500 K": 0.148, "600 K": 0.148}}, "dielectric_response": {"method": "Perturbation theory in r²SCAN+rVV10 by our DFT code, on one shifted k-point, with the ions' part from the harmonic modes at Γ. One soft mode can dominate that part in a cell.", "known_error": "These weren't checked against measurements, and defect levels in a quenched cell's gap can inflate them. In 99 chalcogenide cells the electronic constant was a median 6% above that of a method in VASP, and the static one 9%. In this cell, the program warned that the k-points may be too few for this response.", "electronic_dielectric_constant": 8.09, "static_dielectric_constant": 10.6, "mean_born_charges_e": {"As": 1.7, "Se": -0.36}}, "notes_on_the_results": {"remarks": ["One melt gave no relaxation. The relaxation stalled."]}, "run_times": ["r²SCAN+rVV10 relaxation, perturbation theory with a field and Allen–Feldman sums in our DFT code (103 atoms): 1,208 s on 16 vCPUs (AMD EPYC)."]}